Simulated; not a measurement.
{"formula": "Ca2AlMoO5", "space_group": "Cc", "property": "relaxed structure and formation energy", "method": {"name": "r²SCAN+U (U = 2.7 eV on Mo)", "program": "our DFT code", "known_error": "On oxides and halides with a U in our tests, it missed measured formation enthalpies by 0.03 eV per atom and volumes by 1% on average. Its competing phases and elements may have used one too. Put on one zero, their energies agreed within 0.13 meV per atom in nine of ten, but about one magnetic run in fifty ended in another state."}, "notes": ["The hull is built from a list of measured and predicted phases of these elements, in the same method. Most of those were relaxed by a learned potential and then loosely by DFT, which in a few left the potential's cell as it was.", "The energies of the metals with a U, and of O₂, F₂ and Cl₂, each have a shift that is fitted to measured formation enthalpies.", "A label such as Ca1 counts that element's sites, in the structure's order.", "The formation energy is relative to fcc Ca, fcc Al, Mo's fitted energy and O₂'s fitted energy.", "Our list of phases has no other structure of this formula, so none was compared.", "In r²SCAN+U, our DFT code puts Mo₂O₃, of which our lists have no measured sample, 0.2 eV per Mo below a mixture of Mo and MoO₂, with the metal at its fitted energy. VASP, whose U acts on other orbitals, puts it 0.1 eV above. So the energy of a reaction in which trivalent Mo changes its valence is unsure by a few tenths of an eV per Mo, which can bear on the energy above the hull. The U also works against Mo–Mo bonds, and removes the pairs of MoO₂'s measured structure.", "The gap in r²SCAN+U may be too narrow, but a U on Mo or W can also open a gap in a crystal that is really a metal.", "r²SCAN+U can choose the wrong magnetic order, or give one to a crystal that really has none."], "values": {"formation_energy_eV_per_atom": -2.963, "energy_above_hull_meV_per_atom": 26, "band_gap_eV": 2.23, "gap_is_direct": false, "least_direct_gap_eV": 2.83, "density_g_per_cm3": 4.06, "volume_Å3_per_atom": 12.88, "magnetic_order": "antiferromagnetic", "kind_of_order_is_decided_in_this_method": true, "net_moment_μB_per_formula_unit": 0.0, "dimensions_of_bonding": 3, "is_polar": true, "nearest_neighbours_Å": {"Al–O": 1.75, "Mo–O": 2.08, "Ca–O": 2.26}, "neighbours": {"Ca1": "6 O (5 at 2.26 to 2.45 and 1 at 2.77 Å) [1 more O at 3.14 Å]", "Ca2": "6 O at 2.29 to 2.73 Å [2 more O at 3.19 to 3.22 Å]", "Al": "4 O (2 at 1.75, 1 at 1.80 and 1 at 1.82 Å) [AlO₄ tetrahedron, angles 104 to 114°]", "Mo": "6 O at 2.08 to 2.20 Å [MoO₆ octahedron, angles 87 to 94°]", "O1 and O2": "2 Mo at 2.08 to 2.09 Å and 3 Ca (2 at 2.26 to 2.37 and 1 at 2.73 to 2.77 Å)", "O3 and O5": "1 Al at 1.75 Å, 1 Mo at 2.19 to 2.20 Å and 2 Ca at 2.32 to 2.45 Å", "O4": "2 Al at 1.80 and 1.82 Å (146° apart) and 2 Ca at 2.42 and 2.47 Å"}, "shortest_distances_of_other_pairs_Å": {"Ca–Mo": 3.06, "Ca–Al": 3.09, "Ca–Ca": 3.32, "Al–Al": 3.47, "Al–Mo": 3.57}, "lowest_mixture_of_other_formulas": [{"formula": "Ca2Al2O5", "space_group": "Ima2", "share_of_atoms": 0.5, "formation_energy_eV_per_atom": -3.39, "structure_is_from": "the Materials Project"}, {"formula": "CaMo2O4", "space_group": "Pnma", "share_of_atoms": 0.389, "formation_energy_eV_per_atom": -2.387, "structure_is_from": "the Materials Project"}, {"formula": "CaO", "space_group": "Fm-3m", "share_of_atoms": 0.111, "formation_energy_eV_per_atom": -3.293, "structure_is_from": "the Materials Project"}], "energy_above_that_mixture_meV_per_atom": 26}, "structure": {"cell": {"a": 15.267, "b": 5.768, "c": 5.623, "beta": 110.55}, "sites": [["Ca", "4a", 0, 0.2185, 0], ["Ca", "4a", 0.2289, 0.2735, 0.1368], ["Al", "4a", 0.361, 0.1756, 0.7741], ["Mo", "4a", 0.1134, 0.2518, 0.5696], ["O", "4a", 0.0904, 0.4465, 0.8533], ["O", "4a", 0.1356, 0.0514, 0.2872], ["O", "4a", 0.2621, 0.3399, 0.7515], ["O", "4a", 0.3588, 0.0733, 0.4658], ["O", "4a", 0.465, 0.3337, 0.8897]], "relaxed_in": "r²SCAN+U (U = 2.7 eV on Mo)", "before_relaxation": {"source": "a calculated one from the Materials Project", "space_group": "Cc", "cell": {"a": 15.415, "b": 5.934, "c": 5.654, "beta": 109.9}, "sites": [["Ca", "4a", 0, 0.2092, 0], ["Ca", "4a", 0.2306, 0.2865, 0.1606], ["Al", "4a", 0.363, 0.1687, 0.7858], ["Mo", "4a", 0.1146, 0.251, 0.582], ["O", "4a", 0.0956, 0.4373, 0.8826], ["O", "4a", 0.1331, 0.0624, 0.2814], ["O", "4a", 0.264, 0.3283, 0.7646], ["O", "4a", 0.3616, 0.0806, 0.4728], ["O", "4a", 0.4658, 0.3254, 0.9059]]}}, "notes_on_the_results": {"notes": ["DFT reaches this structure both by itself and after a learned potential has taken the relaxation's first steps. No distortion of lower symmetry was looked for, except any that an order of spins or orbitals brings, so the crystal may be unstable against one.", "Through its 6 O, Ca1 shares a face with 1 Mo, edges with 1 Ca, 1 Al and 2 Mo, and corners with 7 Ca (Ca–O–Ca 105 to 153°), 2 Al and 1 Mo. Through its 6 O, Ca2 shares a face with 1 Mo, edges with 1 Ca and 2 Mo, and corners with 7 Ca (Ca–O–Ca 107 to 153°), 4 Al and 1 Mo. Through its 4 O, Al shares an edge with 1 Ca, and corners with 6 Ca, 2 Al (Al–O–Al 146°) and 2 Mo. Through its 6 O, Mo shares faces with 2 Ca, edges with 4 Ca, and corners with 2 Ca, 2 Al and 4 Mo (Mo–O–Mo 149 to 151°).", "Occupations of the d shells' natural orbitals, out of 1 for each spin, with U = 2.7 eV on Mo: Mo, majority 0.98 × 2, 0.97, 0.31, 0.28 and minority 0.28, 0.24, 0.15, 0.13 × 2.", "The band gap is indirect, from the zone-boundary point k = (0.5, 0.5, −0.5) to Γ. The least direct gap lies at Γ. Here k is in the reciprocal axes of the conventional cell."]}, "run_times": {"relaxation_and_ground_state": ["The learned potential PET-MAD, first guess at the structure, which DFT may not use (18 atoms): 9 s on 4 vCPUs (Intel Xeon).", "Our DFT code, r²SCAN+U single point, 5 runs (18 atoms, spin-polarised): from 21 s to 29 s (both of those: 48 k-points) on 4 vCPUs (AMD EPYC), summing to 1.9 min.", "Our DFT code, r²SCAN+U single point, 10 runs (spin-polarised): from 12 s (18 atoms, 48 k-points, light settings) to 38 s (18 atoms, 160 k-points) on 16 vCPUs (AMD EPYC), summing to 3.6 min.", "Our DFT code, r²SCAN+U search for the lowest filling of the orbitals (18 atoms, 15 k-points, spin-polarised, light settings): 37 s on 4 vCPUs (AMD EPYC).", "Our DFT code, r²SCAN+U relaxation, 4 runs (18 atoms, spin-polarised): from 21 s (75 k-points, 2 steps) to 40 s (84 k-points, 7 steps) on 16 vCPUs (AMD EPYC), summing to 1.8 min.", "Our DFT code, r²SCAN+U single point (18 atoms, 48 k-points, light settings): 23 s on 4 vCPUs (AMD EPYC).", "Our DFT code, r²SCAN+U single point with band energies, 2 runs (18 atoms, 160 k-points, spin-polarised): 39 s (bands at 51 k-points) and 71 s (bands at 180 k-points) on 16 vCPUs (AMD EPYC).", "Together these used 2.1 vCPU-hours."]}}